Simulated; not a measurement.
{"material": "monolayer Bi₂Te₃ on ZrSiTe", "family": "contacts to monolayer semiconductors", "design": {"channel": "Bi2Te3", "contact": "ZrSiTe", "face": null}, "system": "monolayer Bi₂Te₃ on ZrSiTe", "channel": "Bi₂Te₃", "contact": "ZrSiTe", "contact_structure": "ZrSiS type", "contact_face": "(001)", "method": "One unstrained sheet on a slab of the contact, relaxed in r²SCAN+rVV10 by our DFT code, with 0.1 eV of Gaussian smearing, from a structure that the learned potential PET-MAD had chosen and relaxed. The Fermi level and the electrostatic potential are from r²SCAN+rVV10 single points in our DFT code. The work of separation is from r²SCAN+rVV10 single points on the whole and its two parts, in our DFT code. The free sheet's HSE06 band edges, from our DFT code, with spin–orbit shifts from HSE06 runs with and without the coupling in our DFT code, are placed by the electrostatic potential at the sheet's innermost atoms. The values are the cells' weighted mean. The check against measurements used spin–orbit shifts from r²SCAN+rVV10 in VASP, and wasn't repeated with the shifts that are used here.", "check_against_measurements": {"summary": "Against published spectra of 18 monolayers on clean conductors (such as those of Bruix et al.), hole barriers were 0.20 eV off (root mean square, and 0.64 at worst), and the change from one channel to another 0.13 eV off, while three monolayer transistors' electron barriers (Xing et al. and Liu et al.) were 0.16 to 0.63 eV under the calculated ones. The change from one contact to another is much less sure: in those spectra it was 0.23 eV off, no better than predicting no change (0.20), and in devices, mostly of thicker flakes that were calculated as one sheet, it was 0.34 eV off against 0.42, a gain that rests on one laboratory's series, with only 5 of 14 large calculated changes measured at half their size or more. One more measured contact gave no result, as its relaxation didn't settle. A later comparison, with one spectrum each of MoSSe, WSSe, PtTe₂, phosphorene, arsenene and PbI₂ (such as that of Sakano et al.), was worse: their hole barriers were 0.38 eV off (0.73 for phosphorene), and a change of channel 0.41 eV, against 0.73 for predicting none. Beyond those, only the dichalcogenides of Mo and W, PtSe₂, InSe and GaSe were compared. The other properties, the metallic compounds and most of the other contacts weren't.", "properties": {"electron barrier": {"bar": "missed, with an error of 0.23 eV in a change of contact in spectra, against 0.20 for predicting no change, though it met the bar in devices and, over all the spectra, for a change of channel", "least_change_taken_as_resolved": "0.45 eV"}, "hole barrier": {"bar": "missed, with an error of 0.23 eV in a change of contact in spectra, against 0.20 for predicting no change, though it met the bar in devices and, over all the spectra, for a change of channel", "least_change_taken_as_resolved": "0.45 eV"}}, "failed": {"a barrier's change between two contacts, against spectra": "an error in a change of 0.23 eV, against a bar of 0.40 and 0.20 for predicting no change, though it beat that against devices"}}, "limits": "This is an ideal, clean and static contact to an undoped sheet, unlike a metal that is evaporated straight onto one. The free sheet's edges are moved rigidly, which leaves out the contact's screening of the gap and the mixing of their states. Barriers read from transistors can be far lower. Only pure Fe, Co and Ni have spin, and no charge density wave is looked for, though a contact's free top layer can relax into one. The sheet can shift one thin slab's work function by up to about 0.3 eV.", "caution": "Some of these results are doubtful; see the notes after them.", "definitions": "The electron barrier is the sheet's conduction edge less the Fermi level, and the hole barrier the Fermi level less its valence edge. The spacing is between the two facing planes of atoms. The work of separation parts the two without letting either relax.", "free_sheet": {"structure": "quintuple layer", "lattice_A": [4.372, 4.372], "ionisation_energy_eV": 5.577, "electron_affinity_eV": 5.139}, "values": {"electron_barrier_eV": -0.249, "hole_barrier_eV": 0.687, "work_function_of_slab_underside_eV": 4.891, "vacuum_level_change_on_adding_sheet_eV": 0.005, "rigid_work_of_separation_J_per_m2": 0.301, "spacing_between_outer_planes_A": 3.348}, "cells": [{"contact_thickness": "1 layer", "contact_strains": [0.0386, -0.0396], "area_A2": 148.99, "weight": 1, "values": {"electron_barrier_eV": -0.249, "hole_barrier_eV": 0.687, "work_function_of_slab_underside_eV": 4.891, "vacuum_level_change_on_adding_sheet_eV": 0.005, "rigid_work_of_separation_J_per_m2": 0.301, "spacing_between_outer_planes_A": 3.348}, "largest_force_eV_per_A": 0.001, "structure_from_learned_potential": {"cell_A": [[-2.186, 11.359, 0.0], [-13.116, 0.0, 0.0], [0.0, 0.0, 32.039]], "symbols": ["Bi", "Bi", "Te", "Te", "Te", "Bi", "Bi", "Te", "Te", "Te", "Bi", "Bi", "Te", "Te", "Te", "Bi", "Bi", "Te", "Te", "Te", "Bi", "Bi", "Te", "Te", "Te", "Bi", "Bi", "Te", "Te", "Te", "Bi", "Bi", "Te", "Te", "Te", "Bi", "Bi", "Te", "Te", "Te", "Bi", "Bi", "Te", "Te", "Te", "Te", "Te", "Te", "Te", "Te", "Te", "Te", "Te", "Te", "Te", "Te", "Zr", "Zr", "Zr", "Zr", "Zr", "Zr", "Zr", "Zr", "Zr", "Zr", "Zr", "Si", "Si", "Si", "Si", "Si", "Si", "Si", "Si", "Si", "Si", "Si", "Si", "Si", "Si", "Si", "Si", "Si", "Si", "Si", "Si", "Si", "Si", "Zr", "Zr", "Zr", "Zr", "Zr", "Zr", "Zr", "Zr", "Zr", "Zr", "Zr", "Te", "Te", "Te", "Te", "Te", "Te", "Te", "Te", "Te", "Te", "Te"], "positions_A": [[-19.406, 7.033, 23.312], [-19.386, 9.554, 19.184], [-17.208, 8.297, 21.245], [-19.383, 7.028, 17.439], [-19.407, 9.555, 25.039], [-21.589, 10.818, 23.31], [-21.573, 13.353, 19.176], [-19.404, 12.083, 21.237], [-21.571, 10.81, 17.461], [-21.593, 13.344, 25.038], [-23.774, 14.6, 23.309], [-23.761, 17.15, 19.175], [-21.597, 15.868, 21.24], [-23.784, 14.621, 17.472], [-23.78, 17.132, 25.034], [-15.03, 7.029, 23.308], [-15.015, 9.571, 19.171], [-12.85, 8.297, 21.236], [-15.023, 7.028, 17.471], [-15.036, 9.558, 25.036], [-17.218, 10.814, 23.31], [-17.208, 13.36, 19.17], [-15.04, 12.082, 21.243], [-17.23, 10.839, 17.458], [-17.222, 13.345, 25.035], [-19.405, 14.603, 23.314], [-19.394, 17.131, 19.177], [-17.214, 15.869, 21.251], [-19.406, 14.622, 17.435], [-19.408, 17.13, 25.034], [-10.66, 7.029, 23.312], [-10.651, 9.569, 19.171], [-8.477, 8.3, 21.249], [-10.668, 7.054, 17.45], [-10.665, 9.558, 25.034], [-12.849, 10.819, 23.313], [-12.832, 13.339, 19.183], [-10.651, 12.083, 21.251], [-12.835, 10.826, 17.429], [-12.849, 13.341, 25.037], [-15.033, 14.604, 23.311], [-15.011, 17.131, 19.185], [-12.839, 15.868, 21.242], [-15.007, 14.595, 17.452], [-15.035, 17.128, 25.038], [-5.363, 9.29, 14.049], [-3.577, 6.192, 14.044], [-1.786, 3.097, 14.046], [0.006, 0.004, 14.046], [-10.333, 10.322, 14.044], [-8.541, 7.229, 14.047], [-6.749, 4.132, 14.048], [-4.962, 1.033, 14.051], [-13.507, 8.263, 14.049], [-11.721, 5.162, 14.052], [-9.935, 2.061, 14.046], [-6.057, 6.71, 12.652], [-4.269, 3.613, 12.652], [-2.48, 0.515, 12.655], [-2.877, 8.777, 12.655], [-11.026, 7.743, 12.653], [-9.236, 4.645, 12.656], [-7.447, 1.546, 12.655], [-7.845, 9.808, 12.655], [-14.204, 5.678, 12.656], [-12.415, 2.58, 12.653], [-12.814, 10.841, 12.651], [-4.468, 7.748, 10.544], [-2.679, 4.65, 10.545], [-0.891, 1.552, 10.545], [-14.405, 9.813, 10.544], [-9.437, 8.78, 10.545], [-7.648, 5.682, 10.545], [-5.86, 2.584, 10.545], [-6.257, 10.845, 10.545], [-12.617, 6.715, 10.545], [-10.827, 3.617, 10.545], [-9.039, 0.519, 10.544], [-6.955, 8.258, 10.514], [-5.166, 5.16, 10.513], [-3.378, 2.062, 10.514], [-3.775, 10.324, 10.515], [-11.923, 9.29, 10.513], [-10.134, 6.193, 10.515], [-8.346, 3.095, 10.516], [-6.557, -0.003, 10.515], [-1.987, 7.226, 10.516], [-13.314, 4.128, 10.515], [-11.526, 1.03, 10.513], [-5.366, 9.294, 8.409], [-3.577, 6.196, 8.409], [-1.789, 3.098, 8.409], [0.0, 0.0, 8.409], [-10.334, 10.326, 8.409], [-8.545, 7.228, 8.409], [-6.757, 4.13, 8.409], [-4.968, 1.033, 8.409], [-13.514, 8.261, 8.409], [-11.725, 5.163, 8.409], [-9.936, 2.065, 8.409], [-6.061, 6.712, 7.0], [-4.273, 3.614, 7.0], [-2.484, 0.516, 7.0], [-2.882, 8.777, 7.0], [-11.03, 7.745, 7.0], [-9.241, 4.647, 7.0], [-7.452, 1.549, 7.0], [-7.85, 9.81, 7.0], [-14.209, 5.68, 7.0], [-12.421, 2.582, 7.0], [-12.818, 10.843, 7.0]]}, "structure_after_dft": {"cell_A": [[-2.186, 11.359, 0.0], [-13.116, 0.0, 0.0], [0.0, 0.0, 32.039]], "symbols": ["Bi", "Bi", "Te", "Te", "Te", "Bi", "Bi", "Te", "Te", "Te", "Bi", "Bi", "Te", "Te", "Te", "Bi", "Bi", "Te", "Te", "Te", "Bi", "Bi", "Te", "Te", "Te", "Bi", "Bi", "Te", "Te", "Te", "Bi", "Bi", "Te", "Te", "Te", "Bi", "Bi", "Te", "Te", "Te", "Bi", "Bi", "Te", "Te", "Te", "Te", "Te", "Te", "Te", "Te", "Te", "Te", "Te", "Te", "Te", "Te", "Zr", "Zr", "Zr", "Zr", "Zr", "Zr", "Zr", "Zr", "Zr", "Zr", "Zr", "Si", "Si", "Si", "Si", "Si", "Si", "Si", "Si", "Si", "Si", "Si", "Si", "Si", "Si", "Si", "Si", "Si", "Si", "Si", "Si", "Si", "Si", "Zr", "Zr", "Zr", "Zr", "Zr", "Zr", "Zr", "Zr", "Zr", "Zr", "Zr", "Te", "Te", "Te", "Te", "Te", "Te", "Te", "Te", "Te", "Te", "Te"], "positions_A": [[-19.397, 7.042, 23.251], [-19.387, 9.561, 19.149], [-17.203, 8.298, 21.198], [-19.38, 7.032, 17.406], [-19.398, 9.557, 24.967], [-21.583, 10.824, 23.248], [-21.568, 13.356, 19.145], [-19.398, 12.083, 21.189], [-21.569, 10.81, 17.432], [-21.584, 13.346, 24.967], [-23.767, 14.606, 23.248], [-23.757, 17.147, 19.135], [-21.595, 15.869, 21.189], [-23.778, 14.614, 17.439], [-23.772, 17.135, 24.965], [-15.024, 7.035, 23.248], [-15.01, 9.573, 19.14], [-12.847, 8.296, 21.187], [-15.022, 7.03, 17.44], [-15.027, 9.561, 24.966], [-17.208, 10.82, 23.25], [-17.203, 13.358, 19.133], [-15.037, 12.084, 21.195], [-17.226, 10.836, 17.43], [-17.215, 13.348, 24.964], [-19.395, 14.611, 23.254], [-19.393, 17.134, 19.138], [-17.211, 15.872, 21.203], [-19.401, 14.623, 17.405], [-19.4, 17.131, 24.966], [-10.65, 7.036, 23.252], [-10.648, 9.567, 19.134], [-8.474, 8.299, 21.2], [-10.666, 7.053, 17.416], [-10.657, 9.56, 24.965], [-12.838, 10.827, 23.253], [-12.833, 13.346, 19.145], [-10.647, 12.085, 21.202], [-12.831, 10.828, 17.401], [-12.841, 13.343, 24.966], [-15.025, 14.613, 23.25], [-15.011, 17.137, 19.149], [-12.834, 15.87, 21.193], [-15.006, 14.597, 17.418], [-15.026, 17.13, 24.968], [-5.369, 9.29, 14.073], [-3.583, 6.191, 14.069], [-1.791, 3.097, 14.07], [0.003, 0.003, 14.073], [-10.339, 10.323, 14.069], [-8.545, 7.23, 14.072], [-6.753, 4.134, 14.075], [-4.966, 1.034, 14.077], [-13.51, 8.264, 14.076], [-11.725, 5.162, 14.075], [-9.942, 2.06, 14.07], [-6.062, 6.71, 12.685], [-4.274, 3.615, 12.686], [-2.485, 0.518, 12.691], [-2.882, 8.778, 12.694], [-11.031, 7.747, 12.688], [-9.242, 4.648, 12.693], [-7.452, 1.548, 12.694], [-7.849, 9.808, 12.69], [-14.208, 5.678, 12.692], [-12.421, 2.579, 12.687], [-12.819, 10.842, 12.685], [-4.472, 7.745, 10.583], [-2.683, 4.647, 10.583], [-0.895, 1.548, 10.583], [-14.409, 9.809, 10.583], [-9.44, 8.777, 10.583], [-7.652, 5.678, 10.583], [-5.863, 2.581, 10.583], [-6.26, 10.843, 10.584], [-12.62, 6.712, 10.584], [-10.831, 3.614, 10.584], [-9.042, 0.517, 10.583], [-6.956, 8.262, 10.542], [-5.167, 5.163, 10.541], [-3.378, 2.064, 10.542], [-3.776, 10.326, 10.544], [-11.924, 9.293, 10.542], [-10.135, 6.195, 10.543], [-8.347, 3.098, 10.544], [-6.558, 0.0, 10.544], [-1.988, 7.229, 10.544], [-13.316, 4.131, 10.543], [-11.527, 1.033, 10.541], [-5.366, 9.294, 8.434], [-3.577, 6.196, 8.434], [-1.789, 3.098, 8.434], [0.0, 0.0, 8.434], [-10.334, 10.326, 8.434], [-8.545, 7.228, 8.434], [-6.757, 4.13, 8.434], [-4.968, 1.033, 8.434], [-13.514, 8.261, 8.434], [-11.725, 5.163, 8.434], [-9.936, 2.065, 8.434], [-6.061, 6.712, 7.049], [-4.273, 3.614, 7.049], [-2.484, 0.516, 7.049], [-2.882, 8.777, 7.049], [-11.03, 7.745, 7.049], [-9.241, 4.647, 7.049], [-7.452, 1.549, 7.049], [-7.85, 9.81, 7.049], [-14.209, 5.68, 7.049], [-12.421, 2.582, 7.049], [-12.818, 10.843, 7.049]]}}], "notes_on_the_results": {"notes": ["a negative electron barrier means that there is none, and its size is overstated, by up to 0.79 eV, since in the slab's own method, which has no spin–orbit coupling, that band begins to fill so much later"]}, "run_times": ["starting structure from the learned potential PET-MAD (111 atoms): 36 s on 16 vCPUs (AMD EPYC).", "r²SCAN+rVV10 relaxation in our DFT code (111 atoms): 394 s on 60 vCPUs (AMD EPYC).", "r²SCAN+rVV10 single point in our DFT code (111 atoms): 143 s on 60 vCPUs (AMD EPYC).", "r²SCAN+rVV10 single points on the whole and its two parts in our DFT code (111 atoms): 122 s on 60 vCPUs (AMD EPYC).", "HSE06 run on the free sheet of Bi₂Te₃ for its spin–orbit shifts, without the coupling, started from r²SCAN, in our DFT code (5 atoms): 61 s on 16 vCPUs (Intel Xeon).", "HSE06 run on the free sheet of Bi₂Te₃ for its spin–orbit shifts, with the coupling, started from r²SCAN, in our DFT code (5 atoms): 1,877 s on 16 vCPUs (Intel Xeon)."]}